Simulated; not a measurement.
{"title": "First ligand exchange, on zinc-blende ZnS(110), with one H₂S for each top Zn, a third of them split into SH and H: HfCl₄ binds at S–H and loses Cl as HCl", "sort": "first ligand exchange", "process": "Steps of this sort occur in a precursor's half-cycle of atomic layer deposition. These molecules and this surface are one of many combinations that were calculated for comparison, and need not be a working process.", "equation": "S–H* + HfCl₄ → S–HfCl₃* + HCl", "notation": "A star marks what is bound to the surface.", "surface": "zinc-blende ZnS(110), with one H₂S for each top Zn, a third of them split into SH and H", "molecules": ["HfCl₄, hafnium tetrachloride", "HCl, hydrogen chloride"], "series": [{"series": "on several surfaces: HfCl₄ binds at X–H and loses Cl as HCl", "what_changes": "the surface", "here": "zinc-blende ZnS(110), with one H₂S for each top Zn, a third of them split into SH and H"}, {"series": "on zinc-blende ZnS(110), with one H₂S for each top Zn, a third of them split into SH and H: MCl₄ binds at S–H and loses Cl as HCl", "what_changes": "the central atom M", "here": "Hf"}, {"series": "on zinc-blende ZnS(110), with one H₂S for each top Zn, a third of them split into SH and H: HfL₄ binds at S–H and loses L as HL", "what_changes": "the ligand L", "here": "Cl"}], "method": {"slab": "The slab was cut from the bulk crystal, with 5 atomic layers and a bare, relaxed back. The lowest 2 are held. The top's arrangement is the lowest in DFT of several that annealing with the learned potential PET-MAD-S proposed. The cell has r²SCAN+rVV10's own lattice constants. Its whole H₂S molecules would probably leave at the temperatures of deposition. For this record DFT relaxed all but the 24 held atoms of the slab's 78 (Zn₃₀H₁₂S₃₆), in a periodic cell of 11.39 by 10.74 Å at 90° (1.22 nm²) that is 27.5 Å high.", "dft": "Plane-wave PAW DFT in our DFT code, with a cutoff of 510 eV (around which the plane waves fade out), a 2×2 mesh of k-points shifted from Γ by 0.5 and 0.5 of a step, Gaussian smearing of 0.01 eV and a dipole correction. Each gas is one molecule in a box, at the same cutoff. Structures were converged on r²SCAN+rVV10's own forces, to 0.03 eV/Å unless a doubt says otherwise, by our optimiser, in which a learned potential only chooses the next point. Each energy is then a single point with a search for lower electronic states, magnetic ones included. The values in HSE06-D3(BJ), rev-vdW-DF2, RPBE and ωB97M-V are such single points on r²SCAN+rVV10's structures, and not those methods' own minima or saddles. RPBE has no dispersion term, so can put a state that dispersion binds, as it does a large adsorbed molecule, far too high.", "search": "Paths were searched with the potential PET-MAD (PET-MAD-S 1.6, learned from r²SCAN without spin), with D3(BJ) added. From 18 choices of reacting atoms it relaxed 255 poses with the bonds half made, tried to climb from 35 of them to saddles, and drove the bonds from 20 other starts, and found 45 paths, repeats included. The choices were of these sorts: at an SH₂ bonded to one Zn, with that group's own hydrogen; at an SH bonded to one Zn, with that group's own hydrogen; at an SH bonded to three Zn, with that group's own hydrogen; at an S atom bonded to three Zn, with the proton of a neighbour, an SH₂ bonded to one Zn; at an SH₂ bonded to one Zn, with that group's own hydrogen, from a start that also touches an S atom bonded to three Zn; at an SH bonded to one Zn, with that group's own hydrogen, from a start that also touches an SH₂ bonded to one Zn; at an SH₂ bonded to one Zn, with that group's own hydrogen, from a start that also touches an SH bonded to one Zn; at an SH bonded to one Zn, with that group's own hydrogen, from a start that also touches an S atom bonded to three Zn. A second learned potential made 156 further searches for saddles and relaxed 200 poses of the adsorbed gas. The path that is given began as the second potential's proposal. 7 of the lowest paths were then tried in DFT. The record gives one that runs downhill from the gas if there is one, and otherwise the lowest, preferring those without side reactions. Each saddle has a negative curvature in DFT, and was followed down on both sides. A lower path, or another reaction altogether, may exist. Any barrier between the gas and the path's start wasn't searched for in DFT.", "zero_point_terms": "They are harmonic, from the vibrations of 9 atoms at and around the reacting bonds, with all the others held. Each is for r²SCAN+rVV10's own states, and needn't suit a method whose value is between others.", "warnings": "The optimiser's points go through the program's interface for dynamics, which can warn of a trajectory's energy whenever the search jumps to an unrelated structure. A real change of electronic state at a given structure shows against its single point, and is then listed as a doubt."}, "known_errors": ["This sort of step missed our check against measurements. Against 4 measured apparent activation energies, of silanes with silica's OH and of water with Al–CH₃, with zero-point terms added, r²SCAN+rVV10 was off by 0.27 eV on average (31% of their mean size), and too low in 2. On the same structures the error was 0.26 eV (30%) in HSE06-D3(BJ), 0.28 eV (33%) in rev-vdW-DF2, 0.48 eV (56%) in RPBE. Of 5 differences over 0.3 eV between those cases, r²SCAN+rVV10 had the right sign in 3, and was off by 0.45 eV (55%) on average. One reference was measured in supercritical CO₂, and one is our slope through two measured rates. No barrier of a metal precursor, or on a nitride, was checked. As a rough test of energies, one molecule's ligand exchanges in r²SCAN+rVV10 released this share of a whole cycle's measured heat, which includes the film's condensation: 72% for Al₂O₃.", "In 97 random steps of this kind, searched with one potential, a second search with twice the tries found a path more than 0.1 eV lower, or one with no barrier, in 16, where barriers averaged 0.9 eV. Three slower ones hadn't ended, and neither search can find a mechanism that wasn't among its routes.", "On our structures, mostly of non-metals, VASP's single points repeated 133 of r²SCAN+rVV10's barriers to 0.008 eV on average (1% of their mean size), and 159 reaction energies to 0.012 eV (1%). A finer k-mesh moved such values by under 0.01 eV on average (under 1%), and by 0.17 eV at most.", "Energies are electronic ones, extrapolated to no smearing, with no zero-point, thermal or entropy terms and no spin–orbit coupling. They hold for this slab and coverage, and the slab's size wasn't varied for this case."], "reacting_bonds": {"site_and_mechanism": "at an SH₂ bonded to one Zn, with that group's own hydrogen", "bonds_to_form": ["H76–Cl80", "Hf79–S71"], "bonds_to_break": ["S71–H76"], "bonds_free_to_break_or_stay": ["Hf79–Cl80"]}, "outcome": "One saddle was found on the path. The path's largest rise is from the path's start to the products apart.", "values": [{"quantity": "barrier", "definition": "The energy of the saddle less that of the path's start.", "eV": {"r²SCAN+rVV10": 0.74, "HSE06-D3(BJ)": 0.74, "rev-vdW-DF2": 0.71, "RPBE": 0.63, "ωB97M-V": 0.72}, "agreement": "The slab's 4 methods with dispersion span 0.03 eV, or 4% of r²SCAN+rVV10's value.", "zero_point_term_to_add_eV": {"r²SCAN+rVV10": -0.04}}, {"quantity": "saddle's energy from the gas"}, {"quantity": "reverse barrier", "definition": "The energy of the saddle less that of the path's end.", "eV": {"r²SCAN+rVV10": 0.02, "HSE06-D3(BJ)": 0.03, "rev-vdW-DF2": 0.01, "RPBE": 0.01, "ωB97M-V": 0.05}, "agreement": "The slab's 4 methods with dispersion span 0.04 eV.", "zero_point_term_to_add_eV": {"r²SCAN+rVV10": -0.02}}, {"quantity": "largest rise", "definition": "Each method's own largest rise from one state to a later one, between the reactants and the products, among the states that it calculated. In r²SCAN+rVV10 it's from the path's start to the products apart.", "eV": {"r²SCAN+rVV10": 0.99, "HSE06-D3(BJ)": 0.93, "rev-vdW-DF2": 0.88, "RPBE": 0.85, "ωB97M-V": 0.95}, "agreement": "The slab's 4 methods with dispersion span 0.11 eV, or 11% of r²SCAN+rVV10's value.", "zero_point_term_to_add_eV": {"r²SCAN+rVV10": -0.08}}, {"quantity": "adsorption energy", "definition": "The energy of the path's start less that of the reactants apart. It's negative where the gas binds, before it reacts. Only places near the reacting sites were searched.", "eV": {"r²SCAN+rVV10": -1.07, "HSE06-D3(BJ)": -1.26, "rev-vdW-DF2": -0.89, "RPBE": 0.22, "ωB97M-V": -1.18}, "agreement": "The slab's 4 methods with dispersion agree on the sign, and span 0.37 eV, or 35% of r²SCAN+rVV10's value. RPBE, without dispersion, has the opposite sign to r²SCAN+rVV10.", "zero_point_term_to_add_eV": {"r²SCAN+rVV10": 0.03}}, {"quantity": "reaction energy"}, {"quantity": "reaction energy to the lowest product found"}, {"quantity": "reaction energy before anything leaves"}, {"quantity": "desorption energy of what leaves", "definition": "The energy of the products apart less that of the path's end. It includes the surface's relaxation afterwards, and no barrier to it was searched for.", "eV": {"r²SCAN+rVV10": 0.26, "HSE06-D3(BJ)": 0.22, "rev-vdW-DF2": 0.18, "RPBE": -0.32, "ωB97M-V": 0.27}, "agreement": "The slab's 4 methods with dispersion agree on the sign, and span 0.09 eV, or 35% of r²SCAN+rVV10's value. RPBE, without dispersion, has the opposite sign to r²SCAN+rVV10.", "zero_point_term_to_add_eV": {"r²SCAN+rVV10": -0.05}}], "rate_constants": {"about": "log₁₀ of rates in s⁻¹ over one saddle at one site, by harmonic transition-state theory. Each takes its method's energies, and r²SCAN+rVV10's quantum vibrations of the atoms that the zero-point terms cover, with those under 50 cm⁻¹ raised to that. The spread is that of the methods with dispersion. It isn't the whole error, since tunnelling, other paths, anharmonic motion and the other atoms' entropy are left out. None is given where a barrier is too low for the theory, or from a molecule that the method binds by under 3kT. They haven't been checked against measurements, and aren't rates of growth or etching.", "tables": [{"of": "From the gas over the saddle. It's for a free site and an ideal gas at 1 Torr, and holds while adsorbed molecules mostly desorb again. None is given where they would mostly fill the site. The products lie above this saddle, so the whole step can be far slower.", "rates": [{"celsius": 100, "log10_per_second": {"r²SCAN+rVV10": null, "HSE06-D3(BJ)": null, "rev-vdW-DF2": 2.6, "RPBE": -11.4, "ωB97M-V": null}}, {"celsius": 200, "log10_per_second": {"r²SCAN+rVV10": 3.8, "HSE06-D3(BJ)": null, "rev-vdW-DF2": 2.2, "RPBE": -8.8, "ωB97M-V": null}}, {"celsius": 300, "log10_per_second": {"r²SCAN+rVV10": 3.4, "HSE06-D3(BJ)": null, "rev-vdW-DF2": 2.0, "RPBE": -7.1, "ωB97M-V": null}}, {"celsius": 400, "log10_per_second": {"r²SCAN+rVV10": 3.1, "HSE06-D3(BJ)": null, "rev-vdW-DF2": 1.9, "RPBE": -5.8, "ωB97M-V": 4.0}}]}, {"of": "From the path's start over the saddle. The molecule can desorb instead, so this doesn't rank gases by how readily they react. The products lie above this saddle, so the whole step can be far slower.", "rates": [{"celsius": 100, "log10_per_second": {"r²SCAN+rVV10": 3.2, "HSE06-D3(BJ)": 3.3, "rev-vdW-DF2": 3.7, "RPBE": null, "ωB97M-V": 3.5}, "spread_in_decades": 0.5}, {"celsius": 200, "log10_per_second": {"r²SCAN+rVV10": 5.3, "HSE06-D3(BJ)": 5.4, "rev-vdW-DF2": 5.6, "RPBE": null, "ωB97M-V": 5.5}, "spread_in_decades": 0.3}, {"celsius": 300, "log10_per_second": {"r²SCAN+rVV10": 6.6, "HSE06-D3(BJ)": 6.7, "rev-vdW-DF2": 6.9, "RPBE": null, "ωB97M-V": 6.8}, "spread_in_decades": 0.3}, {"celsius": 400, "log10_per_second": {"r²SCAN+rVV10": 7.6, "HSE06-D3(BJ)": 7.6, "rev-vdW-DF2": 7.8, "RPBE": null, "ωB97M-V": 7.7}, "spread_in_decades": 0.2}]}]}, "states": {"about": "All of these are r²SCAN+rVV10's, unless a key names another method. An atom's number is its place in the cell, and a bonded neighbour is any atom within about 1.3 times the sum of the covalent radii, which at a saddle can be a mere contact. Energies count from the surface before the step, with any arriving gas far away. An imaginary wavenumber is from DFT's curvature along a direction that the optimiser's model gave, so its size is a lower limit. Stiff vibrations are the harmonic ones above 1300 cm⁻¹, of the atoms around the reacting bonds alone. A slab's gap and edges are those of the whole thin slab at its k-points, surface states and underside included, so they aren't the material's own. Those points omit Γ, so they can overstate even the slab's gap, and serve only to compare states. Where a molecule has no bound empty level, its LUMO is a state of its box. The dipole is the whole cell's, and is positive where its positive end is on top.", "in_order": [{"state": "the surface before the step", "is": "a minimum", "lengths_Å": {"S71–H76": 1.37}, "stiff_vibrations_per_cm": [2306, 2464], "bonded_neighbours_Å": {"S71": "H72 1.36, H76 1.37, Zn54 2.46", "H76": "S71 1.37"}, "bader_charges_e": {"S71": -0.12, "H76": 0.1}, "gap_eV": {"r²SCAN+rVV10": 3.68, "HSE06-D3(BJ)": 4.38}, "band_edges_from_the_vacuum_eV": {"r²SCAN+rVV10": {"highest_filled": -5.77, "lowest_empty": -2.09}, "HSE06-D3(BJ)": {"highest_filled": -6.24, "lowest_empty": -1.86}}, "dipole_e_Å": 0.5}, {"state": "the arriving gas", "is": "a molecule of HfCl₄", "lengths_Å": {"Hf79–Cl80": 2.3}, "bonded_neighbours_Å": {"Hf79": "Cl83 2.30, Cl80 2.30, Cl82 2.30, Cl81 2.30", "Cl80": "Hf79 2.30"}, "bader_charges_e": {"Hf79": 2.39, "Cl80": -0.6}, "homo_lumo_gap_eV": {"r²SCAN+rVV10": 5.88, "HSE06-D3(BJ)": 6.82}}, {"state": "the path's start", "is": "a minimum", "energy_eV": -1.07, "lengths_Å": {"H76–Cl80": 3.71, "Hf79–S71": 3.02, "S71–H76": 1.38, "Hf79–Cl80": 2.42}, "stiff_vibrations_per_cm": [2280, 2681], "bonded_neighbours_Å": {"S71": "H72 1.34, H76 1.38, Zn54 2.51, Hf79 3.02", "H76": "S71 1.38", "Hf79": "Cl82 2.31, Cl83 2.35, Cl81 2.38, Cl80 2.42, S63 2.70, S71 3.02", "Cl80": "Hf79 2.42"}, "bader_charges_e": {"S71": -0.12, "H76": 0.12, "Hf79": 2.41, "Cl80": -0.68, "sum over the atoms from the gas": -0.13}, "gap_eV": {"r²SCAN+rVV10": 3.69, "HSE06-D3(BJ)": 4.39}, "dipole_e_Å": -0.28, "other_bonds_since_the_reactants": "S63–Hf79 formed"}, {"state": "the saddle", "is": "a saddle", "energy_eV": -0.33, "lengths_Å": {"H76–Cl80": 1.32, "Hf79–S71": 2.66, "S71–H76": 2.22, "Hf79–Cl80": 2.9}, "angles_deg": {"S71–H76–Cl80": 136, "Hf79–Cl80–H76": 77, "H76–S71–Hf79": 73, "Cl80–Hf79–S71": 73}, "imaginary_wavenumber_per_cm": 44, "stiff_vibrations_per_cm": [2404, 2673], "bonded_neighbours_Å": {"S71": "H72 1.34, Zn54 2.42, Hf79 2.66", "H76": "Cl80 1.32", "Hf79": "Cl81 2.31, Cl82 2.34, Cl83 2.34, Cl80 2.90, S71 2.66, S63 2.67", "Cl80": "H76 1.32, Hf79 2.90"}, "bader_charges_e": {"S71": -0.57, "H76": 0.34, "Hf79": 2.39, "Cl80": -0.37}, "gap_eV": {"r²SCAN+rVV10": 3.31, "HSE06-D3(BJ)": 4.12}, "dipole_e_Å": -0.05, "other_bonds_since_the_reactants": "S63–Hf79 formed"}, {"state": "the path's end", "is": "a minimum", "energy_eV": -0.35, "lengths_Å": {"H76–Cl80": 1.29, "Hf79–S71": 2.61, "S71–H76": 3.04, "Hf79–Cl80": 2.93}, "stiff_vibrations_per_cm": [2671, 2857], "bonded_neighbours_Å": {"S71": "H72 1.34, Zn54 2.40, Hf79 2.61", "H76": "Cl80 1.29", "Hf79": "Cl81 2.30, Cl83 2.34, Cl82 2.35, Cl80 2.93, S71 2.61, S63 2.68", "Cl80": "H76 1.29, Hf79 2.93"}, "bader_charges_e": {"S71": -0.58, "H76": 0.32, "Hf79": 2.39, "Cl80": -0.3}, "gap_eV": {"r²SCAN+rVV10": 3.31, "HSE06-D3(BJ)": 4.12}, "dipole_e_Å": -0.01, "other_bonds_since_the_reactants": "S63–Hf79 formed"}, {"state": "the surface after the step", "is": "a minimum", "lengths_Å": {"Hf79–S71": 2.52}, "stiff_vibrations_per_cm": [2664], "bonded_neighbours_Å": {"S71": "H72 1.35, Zn54 2.44, Hf79 2.52", "Hf79": "Cl81 2.32, Cl82 2.32, Cl83 2.34, S71 2.52, S63 2.68"}, "bader_charges_e": {"S71": -0.57, "Hf79": 2.37}, "gap_eV": {"r²SCAN+rVV10": 3.24, "HSE06-D3(BJ)": 4.04}, "band_edges_from_the_vacuum_eV": {"r²SCAN+rVV10": {"highest_filled": -6.45, "lowest_empty": -3.21}, "HSE06-D3(BJ)": {"highest_filled": -6.93, "lowest_empty": -2.89}}, "dipole_e_Å": 0.04, "other_bonds_since_the_reactants": "S63–Hf79 formed"}, {"state": "the leaving gas", "is": "a molecule of HCl", "lengths_Å": {"H76–Cl80": 1.28}, "stiff_vibrations_per_cm": [2971], "bonded_neighbours_Å": {"H76": "Cl80 1.28", "Cl80": "H76 1.28"}, "bader_charges_e": {"H76": 0.29, "Cl80": -0.29}, "homo_lumo_gap_eV": {"r²SCAN+rVV10": 7.77, "HSE06-D3(BJ)": 8.29}}]}, "structures": {"about": "Positions in Å of the reacting groups and the atoms that hold them, with the vacuum along +z. The slab is periodic in its plane, so two bonded atoms may be printed a cell apart. The minima and saddles are r²SCAN+rVV10's.", "the path's start": "Zn54 11.36 5.14 13.58; S63 15.16 6.54 15.76; S71 11.42 6.65 15.59; H72 10.45 6.12 16.36; H76 10.67 7.74 15.20; Hf79 13.45 6.88 17.81; Cl80 13.50 9.19 17.09; Cl81 13.15 4.56 17.38; Cl82 15.09 6.89 19.43; Cl83 11.48 7.15 19.06", "the saddle": "Zn54 11.44 5.21 13.72; S63 15.09 6.47 15.78; S71 11.67 6.67 15.63; H72 10.45 6.63 16.19; H76 12.13 8.66 16.50; Hf79 13.27 6.27 17.72; Cl80 13.01 9.14 17.37; Cl81 13.56 3.99 17.63; Cl82 14.88 6.99 19.26; Cl83 11.33 6.44 19.02", "the path's end": "Zn54 11.45 5.22 13.73; S63 15.14 6.42 15.81; S71 11.78 6.76 15.54; H72 10.54 6.92 16.03; H76 12.25 9.47 16.85; Hf79 13.21 6.28 17.67; Cl80 13.30 9.21 17.54; Cl81 13.39 3.98 17.61; Cl82 14.83 6.91 19.25; Cl83 11.26 6.61 18.91"}, "run_times": ["search for the step's paths with the learned potential PET-MAD and D3(BJ) (83 atoms): 2,925 s on 16 vCPUs (AMD EPYC).", "first guesses at the step's saddles with the learned potential PET-MAD and D3(BJ) (83 atoms): 389 s on 16 vCPUs (AMD EPYC).", "searches for saddles and their ends with a learned potential, and not DFT, 3 runs (83 atoms): 27 to 228 s each on one shared H100.", "turning groups about their bonds, with no energies: 2 s on 4 vCPUs (AMD EPYC).", "relaxations with a learned potential, and not DFT, 2 runs (81 to 83 atoms): 33 s each on one shared H100.", "checks of the proposed structures with the learned potential PET-MAD and D3(BJ), 2 runs (83 atoms): 22 to 148 s each on 8 vCPUs (AMD EPYC, Intel Xeon).", "r²SCAN+rVV10 relaxation in our DFT code, with the learned potential PET-MAD choosing the steps, 11 runs (78 to 83 atoms): 69 to 213 s each on 16 vCPUs (AMD EPYC, Intel Xeon).", "r²SCAN+rVV10 single point in our DFT code, with a search for lower electronic states, 14 runs (78 to 83 atoms): 108 to 337 s each on 16 vCPUs (AMD EPYC, Intel Xeon).", "r²SCAN+rVV10 relaxation of a molecule in our DFT code, with the learned potential PET-MAD choosing the steps, 2 runs (2 to 5 atoms): 16 to 19 s each on 8 vCPUs (AMD EPYC).", "r²SCAN+rVV10 single point of a molecule in our DFT code, with a search for lower electronic states, 2 runs (2 to 5 atoms): 25 to 28 s each on 8 vCPUs (AMD EPYC).", "r²SCAN+rVV10 search for saddles and their ends in our DFT code, with the learned potential PET-MAD choosing the steps (83 atoms): 5,667 s on 16 vCPUs (Intel Xeon).", "search for the lowest product with the learned potential PET-MAD and D3(BJ) (83 atoms): 255 s on 16 vCPUs (AMD EPYC).", "rev-vdW-DF2 single point in our DFT code, with a search for lower electronic states, 2 runs (78 to 81 atoms): 46 to 99 s each on 16 vCPUs (AMD EPYC, Intel Xeon).", "RPBE single point in our DFT code, with a search for lower electronic states, 2 runs (78 to 81 atoms): 64 to 95 s each on 16 vCPUs (AMD EPYC, Intel Xeon).", "HSE06-D3(BJ) single point in our DFT code, with a search for lower electronic states, 2 runs (78 to 81 atoms): 19 to 22 s each on one H200.", "ωB97M-V single point in our DFT code, with a search for lower electronic states, 2 runs (78 to 81 atoms): 51 to 62 s each on one H200.", "rev-vdW-DF2 single point of a molecule in our DFT code, with a search for lower electronic states, 2 runs (2 to 5 atoms): 10 to 20 s each on 8 vCPUs (AMD EPYC).", "RPBE single point of a molecule in our DFT code, with a search for lower electronic states, 2 runs (2 to 5 atoms): 10 to 11 s each on 8 vCPUs (AMD EPYC).", "HSE06-D3(BJ) single point of a molecule in our DFT code, with a search for lower electronic states, 2 runs (2 to 5 atoms): 16 to 24 s each on 8 vCPUs (AMD EPYC, Intel Xeon).", "ωB97M-V single point of a molecule in our DFT code, with a search for lower electronic states, 2 runs (2 to 5 atoms): 47 to 48 s each on 8 vCPUs (AMD EPYC).", "rev-vdW-DF2 single points on 4 structures in our DFT code, with a search for lower electronic states (83 atoms): 353 s on 16 vCPUs (AMD EPYC).", "RPBE single points on 4 structures in our DFT code, with a search for lower electronic states (83 atoms): 339 s on 16 vCPUs (Intel Xeon).", "HSE06-D3(BJ) single points on 4 structures in our DFT code, with a search for lower electronic states (83 atoms): 65 s on one H200.", "ωB97M-V single points on 4 structures in our DFT code, with a search for lower electronic states (83 atoms): 218 s on one H200.", "r²SCAN+rVV10 force constants by finite differences in our DFT code, 5 runs (78 to 83 atoms): 393 to 945 s each on 16 vCPUs (AMD EPYC).", "r²SCAN+rVV10 force constants by finite differences in our DFT code, 2 runs (2 to 5 atoms): 21 to 83 s each on 8 vCPUs (AMD EPYC)."]}